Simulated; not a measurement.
{"formula": "C30H24CdN4O8", "space_group": "P-1", "property": "refractive index and optical absorption", "method": {"name": "r²SCAN+rVV10 by independent particles, moved to HSE06's gap, without excitons, local fields, phonons or spin–orbit coupling", "program": "dft", "known_error": "In our tests on 54 crystals with direct gaps over 1.2 eV, it missed the refractive index measured below the gap by 3% on average, while Abbe numbers were about a quarter too high, and absorption near the edge was often only half the measured."}, "notes": ["Local fields would lower the index and the absorption most for light polarised perpendicular to its chains.", "The onsets share the error of HSE06's gap. In our tests on 150 semiconductors to which it gave 1 to 4 eV, HSE06 missed the measured gap by 0.3 eV on average, and was up to about 1 eV too narrow in ionic ones.", "Coordinates of k are in the reciprocal axes of the conventional cell.", "The remaining notes are on the crystal's structure and ground state.", "The gap in r²SCAN+rVV10 is typically 20 to 30% too narrow, by our tests."], "values": {"refractive_index_at_long_wavelengths": 1.83, "electronic_permittivity": 3.33, "refractive_index_at_589_nm": 1.9, "refractive_index_at_589_nm_by_polarisation": {"at 52° from c": 1.56, "at 51° from c": 1.94, "at 43° from b": 2.15}, "birefringence_at_long_wavelengths": 0.496, "birefringence_at_589_nm": 0.587, "abbe_number": 15, "onset_of_direct_absorption_at_1_per_μm_eV": 3.4, "onset_above_band_gap_eV": 0.04, "onset_of_direct_absorption_at_10_per_μm_eV": 4.03, "direct_absorption_at_589_nm_per_μm": 0, "efficiency_of_an_ideal_solar_cell_0.5_μm_thick_by_direct_absorption_percent": 1.4}, "structure": {"cell": {"a": 8.487, "b": 9.474, "c": 9.407, "alpha": 103.8, "beta": 103.28, "gamma": 108.87}, "sites": [["N", "2i", 0.0119, 0.8121, 0.8019], ["N", "2i", 0.1823, 0.9209, 0.4689], ["H", "2i", 0.0652, 0.7286, 0.1784], ["H", "2i", 0.0662, 0.9181, 0.4028], ["H", "2i", 0.1742, 0.1632, 0.3626], ["H", "2i", 0.1931, 0.1882, 0.8497], ["H", "2i", 0.1934, 0.3782, 0.579], ["H", "2i", 0.179, 0.5277, 0.0798], ["H", "2i", 0.2053, 0.5576, 0.747], ["H", "2i", 0.2012, 0.7732, 0.9493], ["H", "2i", 0.2868, 0.2427, 0.0314], ["H", "2i", 0.4194, 0.4955, 0.2566], ["H", "2i", 0.4435, 0.0875, 0.8413], ["H", "2i", 0.4552, 0.3391, 0.4656], ["Cd", "1a", 0, 0, 0], ["C", "2i", 0.0025, 0.565, 0.5631], ["C", "2i", 0.0947, 0.2306, 0.3435], ["C", "2i", 0.1043, 0.3522, 0.4647], ["C", "2i", 0.1149, 0.612, 0.7154], ["C", "2i", 0.1153, 0.7343, 0.8302], ["C", "2i", 0.1712, 0.7143, 0.255], ["C", "2i", 0.2359, 0.6036, 0.2007], ["C", "2i", 0.2455, 0.0197, 0.6193], ["C", "2i", 0.2451, 0.8107, 0.4116], ["C", "2i", 0.3724, 0.585, 0.3005], ["C", "2i", 0.3829, 0.794, 0.5141], ["C", "2i", 0.3905, 0.008, 0.7219], ["C", "2i", 0.4058, 0.1222, 0.2116], ["C", "2i", 0.4434, 0.6781, 0.4553], ["C", "2i", 0.4532, 0.8965, 0.6728], ["O", "2i", 0.1756, 0.221, 0.9506], ["O", "2i", 0.1737, 0.1123, 0.6604], ["O", "2i", 0.2546, 0.0105, 0.1611], ["O", "2i", 0.4513, 0.2449, 0.1764]], "relaxed_in": "r²SCAN+rVV10", "starting_structure": "a measured one from the Crystallography Open Database"}, "ground_state": {"method": "r²SCAN+rVV10", "program": "dft", "energy_above_hull_meV_per_atom": 167, "magnetic_order": "none"}, "notes_on_the_results": {"notes": ["Every transition is moved up by 0.74 eV, which makes the least direct gap 3.38 eV, as in HSE06. The band gap in HSE06 is 3.36 eV, and without phonons nothing is absorbed between the two.", "The transition across r²SCAN+rVV10's least direct gap, at the zone-boundary point k = (0.5, 0, 0), is forbidden or nearly so: its Kane energy 2|p|²/m is under 0.01 eV. The first transition at that point whose mean Kane energy is 1 eV or more lies 1.13 eV higher.", "Some polarisation reaches 1 per μm at 3.38 eV, and at 4.00 eV all of them do, a spread of 0.62 eV. The first polarisation lies at 52° from b and the last at 31° from b, 81° apart. In between, the strongest absorption falls back to 2.0 per μm, at 3.62 eV.", "Up to 10 eV, the mean ε₂, smoothed, has peaks of 5.5 at 4.6 eV, 4.9 at 5.5 eV, 2.2 at 6.3 eV and 1.9 at 7.7 eV."]}, "run_times": {"this_property": ["HSE06 single point with band energies (67 atoms, 18 k-points, bands at 6 k-points): 44 s on 32 vCPUs (AMD EPYC).", "r²SCAN+rVV10 single point with independent-particle optics, 2 runs (67 atoms, 36 k-points): 50 s (1 k-point for the optics, 93 empty bands) and 12 min (160 empty bands) on 16 vCPUs (AMD EPYC).", "Together these used 3.9 vCPU-hours."]}}